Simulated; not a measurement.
{"formula": "Ba3AgGa4", "space_group": "Pmmn", "property": "optical response and colour of a metal", "method": {"name": "r²SCAN", "program": "dft", "known_error": "In our tests on 21 metals, its reflectance near 633 nm missed the measured one by 4 percentage points in the median, but by 19 to 28 in copper, TiN and AuAl₂, and in an earlier test by 38 in VN."}, "notes": ["The spectrum is that of independent particles, without local fields or spin–orbit coupling. The free electrons' damping isn't calculated, but taken as 0.1 eV. The transitions between bands are smeared by 0.1 eV, and their lifetimes, which would smooth peaks and dips, are left out.", "A reflectance is a flat surface's at normal incidence, and the colour is that of its mirror reflection in daylight. They and ε are means over polarisations. The film is free-standing and has that mean ε, and the sunlight is AM1.5G. The sphere is far smaller than the wavelength, and a value for a range is a mean over photon energy.", "The lowest plasmon is taken as the first energy at which ε₁ rises through zero with an ε₂ under 2, or under 5 if that zero is sharp. The strongest peak of energy loss can lie far higher. Over 8 eV ε₁ often grazes zero, so the plasmon can be many eV wide, and another zero could have counted. Its energy hasn't been tested against measurement."], "structure": {"origin_choice": 2, "cell": {"a": 6.243, "b": 12.355, "c": 6.299}, "sites": [["Ba", "2a", 0.25, 0.25, 0.0526], ["Ba", "4e", 0.25, 0.498, 0.6813], ["Ag", "2b", 0.25, 0.75, 0.8134], ["Ga", "4e", 0.25, 0.6352, 0.1835], ["Ga", "4f", 0.5147, 0.25, 0.5481]], "relaxed_in": "r²SCAN", "starting_structure": "a calculated one from the Alexandria database"}, "values": {"unscreened_plasma_energy_of_free_electrons_eV": 2.22, "least_unscreened_plasma_energy_over_polarisations_eV": 0.85, "polarisation_of_plasmon_and_onset": "along a", "lowest_plasmon_eV": 10.37, "interband_onset_eV": null, "reflectance_percent": {"450 nm": 49, "550 nm": 51, "633 nm": 52, "650 nm": 53}, "permittivity_at_633_nm": {"ε1": 0.1, "ε2": 18}, "interband_ε2": {"0.5 eV": 20, "0.75 eV": 22, "1 eV": 31, "1.25 eV": 24, "1.5 eV": 23, "2 eV": 17, "3 eV": 12, "5 eV": 5.1}, "colour_CIELAB": {"L*": 77, "a*": 0, "b*": 2, "C*": 2}, "sunlight_absorbed_by_an_opaque_piece_percent": 47, "daylight_through_a_10_nm_film_percent": 28, "width_of_hyperbolic_range_eV": 0.0, "absorption_of_a_small_sphere_in_water_um2_per_um3": {"400 to 700 nm": 18, "700 to 1350 nm": 5.1}, "mean_interband_ε2_from_800_to_2500_nm": 25}, "ground_state": {"method": "r²SCAN", "program": "dft", "energy_above_hull_meV_per_atom": 80, "magnetic_order": "none"}, "notes_on_the_results": {"notes": ["The free electrons' plasma energy is 2.22 eV (3.1 along a, 0.9 along b and 2.1 along c). The plasmon is given for light polarised along a, where the crystal conducts best. That polarisation's ε₁ first rises through zero at 0.60 eV, but with an ε₂ of 31 that is too damped to count as a plasmon. The lowest zero that is sharp, or has little loss, is the plasmon at 10.37 eV.", "Up to 8 eV, the mean ε₂ of the transitions between bands has a local peak of 31 at 1.0 eV. For light polarised along a, the ε₂ of the transitions between bands is already over 1 at 0.3 eV, the lowest energy that is looked at, so no onset is given. A clear window, in which it stays under 1 just above the plasmon, is looked for only where the plasmon lies under 5 eV.", "At 633 nm, by axis, ε is −5.0 + 16i along a, 1.2 + 23i along b and 4.0 + 14i along c. Depending on the polarisation, it reflects 57% along a, 55% along b and 44% along c, a contrast of 13 points.", "The absorption of a small sphere of it in water has no strong, clear peak between 0.5 and 5 eV, but rises to 105 μm² per μm³ by 5 eV. The sphere's plasmon needs ε₁ near −3.5 and a small ε₂.", "From 1.60 eV to 2.92 eV, ε₁ is negative for one polarisation and positive for another, and that is the widest of several such stretches. But to count as hyperbolic it has to be larger in size than ε₂ in both, and no such range is 0.05 eV wide. Within that stretch it comes nearest at 2.02 eV, where ε is −4.5 + 15i along a, 0.76 + 22i along b and 4.4 + 15i along c."]}, "run_times": {"this_property": ["r²SCAN single point with independent-particle optics (16 atoms, 144 k-points, 72-point k-mesh for the optics, 263 bands, k·p interpolation between the k-points): 58 s on 16 vCPUs (Intel Xeon)."]}}